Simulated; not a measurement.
{"formula": "ZrTi2Au6", "space_group": "C2/m", "property": "plasma frequency and Fermi velocity", "method": {"name": "r²SCAN", "program": "The DFT code and BoltzTraP2 26.3.1", "known_error": "In our tests on 28 metals, its plasma frequencies missed the measured ones by 13% in the median and were mostly too high, most of all in the magnets Fe and FeSn, at 1.7 and 2.6 times the measured."}, "notes": ["BoltzTraP2 interpolated the bands from 501 irreducible k-points. The sums over the Fermi surface are at 300 K, without spin–orbit coupling. The plasma frequency is Drude's, unscreened. All electrons are taken to have one mean free path λ, which isn't calculated. Correlations that make electrons heavier are left out.", "These are the figures of the magnetic order that is given, and can change much with that order.", "The remaining notes are on the crystal's structure and ground state.", "r²SCAN can give a metal moments that are too large, or that the real one lacks, and can choose the wrong order."], "structure": {"cell": {"a": 4.937, "b": 15.096, "c": 4.948, "beta": 119.95}, "sites": [["Zr", "2a", 0, 0, 0], ["Ti", "4h", 0, 0.1669, 0.5], ["Au", "4i", 0.3299, 0, 0.6668], ["Au", "8j", 0.1644, 0.3324, 0.8334]], "relaxed_in": "r²SCAN", "starting_structure": "a calculated one from the Alexandria database"}, "values": {"plasma_frequency_eV": 1.99, "rms_fermi_velocity_1e5_m_per_s": 2.04, "resistivity_times_mean_free_path_1e-16_ohm_m2": 28.3, "lowest_plasma_frequency_eV": 1.8, "highest_plasma_frequency_eV": 2.09, "resistivity_times_mean_free_path_along_best_axis_1e-16_ohm_m2": 26.8, "resistivity_times_mean_free_path_along_worst_axis_1e-16_ohm_m2": 31.6}, "ground_state": {"method": "r²SCAN", "program": "dft", "energy_above_hull_meV_per_atom": 95, "magnetic_order": "antiferromagnetic"}, "notes_on_the_results": {"notes": ["The plasma frequency is 2.09 eV at 6° from [101], 2.06 along b and 1.80 at 6° from [10−1], with a root mean square of 1.99. On their own k-mesh, these sums have 0.64 states per eV and atom at the Fermi level.", "The resistivity times λ is 26.8 × 10⁻¹⁶ Ω m² along b, 27.0 at 10° from the normal to the ab plane and 31.6 at 10° from a, with a harmonic mean of 28.3."]}, "run_times": {"this_property": ["r²SCAN single point with band energies, 6 runs (18 atoms, 300 k-points, spin-polarised): from 1.8 min (bands at 78 k-points) to 3.4 min (bands at 320 k-points) on 16 vCPUs (Intel Xeon), summing to 16 min.", "BoltzTraP2, band interpolation and Boltzmann transport, 3 runs (18 atoms): from 4 s (16 bands, 78 irreducible k-points) to 4 s (18 bands, 501 irreducible k-points) on 4 vCPUs (AMD EPYC), summing to 12 s.", "Together these used 4.3 vCPU-hours."]}}